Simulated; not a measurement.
{"formula": "In(SeO4)F", "space_group": "C2/m", "property": "orbital make-up of the electronic states", "method": {"name": "r²SCAN, with Löwdin's projections of the states", "program": "our DFT code", "known_error": "In our tests on 61 crystals, our DFT code and VASP agreed within 0.05 eV on a centre and 1 point on a share nine times in ten, but another choice of orbitals often changes a share by 10 to 60% of itself, and typically moves a centre by 0.1 eV, or by 0.3 for an early metal's d and 0.7 for a metal's p."}, "notes": ["Our DFT code projects the states on free atoms' orbitals, made orthogonal by Löwdin's method, and our own script averages over energy, so counts and shares are approximate.", "A shell's centre is the mean energy of the middle 80% of its filled states, over all its element's atoms, and its marks are the means around their 10% and 90% points. Its count includes its share of the bonds, so a formally empty shell has one too.", "What a shell has below the lowest energy that is counted, as in the 2s bands of N, O and F, is left out, so its count can be short.", "Energies are from the valence-band top, and states are counted down to −12 eV, or −17 for In 5s. A shell may have gaps between its marks, so its centre is a mean and needn't be a level. Weight in a distant band can pull a mark far out, and the centre too.", "The shares of the highest filled and the lowest empty state are means over any states that are degenerate with them. Those within 0.3 eV can differ, since a flatter band nearby can outweigh that state.", "The rest of the states lies in shells that aren't named, such as most elements' outer s, or in no orbital, as between the atoms.", "These states are calculated without spin–orbit coupling, which would split In 5p and Se 4p.", "The remaining notes are on the crystal's structure and ground state.", "The gap in r²SCAN is typically 20 to 30% too narrow, by our tests."], "values": {"filled_shells": {"In 5s": {"electrons_per_atom": 0.5, "centre_eV": -5.69, "lower_mark_eV": -9.1, "upper_mark_eV": -2.7}, "In 5p": {"electrons_per_atom": 0.7, "centre_eV": -3.99, "lower_mark_eV": -8.0, "upper_mark_eV": -1.6}, "Se 4p": {"electrons_per_atom": 1.4, "centre_eV": -5.18, "lower_mark_eV": -6.4, "upper_mark_eV": -2.7}, "O 2p": {"electrons_per_atom": 4.8, "centre_eV": -1.96, "lower_mark_eV": -5.9, "upper_mark_eV": -0.2}, "F 2p": {"electrons_per_atom": 5.6, "centre_eV": -2.2, "lower_mark_eV": -3.7, "upper_mark_eV": -1.2}}, "shares_within_0.3_eV_of_the_valence_band_top_percent": {"O 2p": 96, "F 2p": 2, "the rest": 1}, "shares_within_0.3_eV_of_the_conduction_band_bottom_percent": {"In 5s": 38, "O 2p": 21, "F 2p": 4, "In 5p": 2, "Se 4p": 1, "the rest": 34}, "shares_of_the_highest_filled_state_percent": {"O 2p": 99, "the rest": 1}, "shares_of_the_lowest_empty_state_percent": {"In 5s": 41, "O 2p": 20, "F 2p": 4, "the rest": 35}}, "structure": {"cell": {"a": 8.414, "b": 6.833, "c": 8.265, "beta": 117.86}, "sites": [["In", "4i", 0.0435, 0, 0.2182], ["Se", "4i", 0.3393, 0, 0.6801], ["O", "4i", 0.1443, 0, 0.6779], ["O", "4i", 0.2962, 0, 0.463], ["O", "8j", 0.0366, 0.3115, 0.2135], ["F", "4i", 0.169, 0, 0.0505]], "relaxed_in": "r²SCAN", "starting_structure": "a calculated one from the Alexandria database"}, "ground_state": {"method": "r²SCAN", "program": "our DFT code", "energy_above_hull_meV_per_atom": 32, "magnetic_order": "none"}, "run_times": {"this_property": ["Our DFT code, r²SCAN single point with density of states (14 atoms, 5×5×5 k-mesh, 11×11×11 k-mesh for the density of states): 29 s on 16 vCPUs (AMD EPYC)."]}}